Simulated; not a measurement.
{"pair": "Ar–Au", "atomic_numbers": [18, 79], "series": ["Short-range repulsion between Ar and another atom", "Short-range repulsion between Au and another atom"], "about": "The energy of two neutral atoms as they're pushed together, over that of the separate atoms in the same method. It sets how an ion scatters and slows in plasma etching, sputtering and implantation. Each value is that of the lowest electronic state found with the nuclei at rest. A real collision can be too fast to stay in that state, and can eject electrons, and in a solid the neighbours change the last few eV.", "method": "All-electron calculations in PySCF, spin-unrestricted, with scalar relativity (spin-free X2C), Gaussian nuclei, density fitting and no spin–orbit coupling. The basis is Dyall's uncontracted all-electron triple-zeta one, to which we added even-tempered diffuse functions, and d and f functions in its gaps. It has no counterpoise correction. Of the functionals, r²SCAN is the main one, and only ωB97M-V has a term for dispersion.", "search": "At each distance r²SCAN searched the spins and the numbers of filled σ, π, δ and φ orbitals, in the like double-zeta basis, with real orbitals and the symmetry C2v. It moved one electron at a time, tried the neighbouring distances' configurations and orbitals, and tried opposite spins on the two atoms. The other methods ranked up to twelve of its configurations within 2 eV of its lowest, in that basis. Its own lowest few and each of theirs were then run in the triple-zeta basis, where each method gives its lowest. They all start from r²SCAN's orbitals, so they can miss a state that it puts higher or lacks, as where Hartree–Fock would part the two spins further, or slide into another of the same symmetry. No solution's stability was tested, so one may be a saddle point, and too high. For each free atom, up to eight within 2 eV were run in every method. A d-block atom was also run from every high-spin filling of its s and d orbitals, and of their hybrids. Under about 100 eV, Hartree–Fock then made a like search of its own for the pair, and gives the lower of its two results. MP2 and CCSD(T) weren't run on that search's states.", "correlated_methods": "CCSD(T) is unrestricted MP2 in the triple-zeta basis, plus the difference between CCSD(T) and MP2 in the double-zeta one, without its highest empty orbitals. For the pair it's the lowest over the configurations that are lowest in r²SCAN, ωB97M-V or MP2. A run with an amplitude over 0.6 has broken down, and isn't counted, for the pair or for an atom. CCSD(T) also needs the same Hartree–Fock determinant in both bases. So under 100 eV it isn't given where a jump in the difference between their MP2 correlation energies suggests otherwise, as at about 0.2% of points. MP2 and CCSD(T) correlate the outer 19 of the 97 electrons, and are given only at distances where a gap still lies between those and the rest. In MP2 tests of four heavy pairs that freeze shallow shells, that raised the repulsion by up to 4% at 20 to 110 eV, and by up to 16% at a few eV.", "formulas": "ZBL, Kr–C and Molière aren't calculations of this pair. They're the general screened Coulomb formulas that simulators of sputtering and implantation use, with the last two on Firsov's screening length, as in SDTrimSP's manual (Mutzke et al., report IPP 2019-02).", "numerical_checks": "A sample of 89 pairs was searched again, about twice as widely. Atoms with open d shells are the hardest to search, and there is one such atom in 39 of those pairs, and two in 14. Of the sample's 1845 distances, the second search was over 0.05 eV lower at 5 (at worst by 0.08 eV, for Mg–La at 2.2 Å, or 4% of its energy of 2.11 eV), and the first at 4 (at worst by 0.12 eV, for Br–Zr at 2 Å, or 7.1% of its energy of -1.67 eV). At 24 test geometries of 12 pairs, a much finer grid, exact integrals on the same density, and dropping fewer nearly dependent functions each moved r²SCAN's repulsion by at most 0.004 eV, and at most 0.7%.", "lab_check": "This sort of pair hasn't been checked against measurements, which we have only for pairs of noble gases. Pairs of noble gases missed our check against 26 curves of 14 pairs, which were fitted to the scattering of fast beams between 1954 and 1974, and mostly come from one review (Leonas, Sov. Phys. Usp. 15, 266 (1973)). At the middles of those curves, from 0.4 to 78 eV, r²SCAN's closest approach is off by a mean 5.4% (the mark was 5%, the signed mean is +3.7% and the worst 13%), CCSD(T)'s by 5.4% and the ZBL formula's by 9.7%. In its changes between pairs, of a mean 0.61 Å, r²SCAN is off by 21% (the mark was a third), with the right sign in 219 of the 222 over 0.1 Å.", "free_atoms_in_r²SCAN": {"Ar": {"spin": 0, "highest_filled_level_eV": -10.71}, "Au": {"spin": 1, "highest_filled_level_eV": -6.33}}, "energies_eV": [{"distance_Å": 0.3, "r²SCAN": 8229.3, "LDA": 8211.4, "PBE0": 8225.3, "ωB97M-V": 8229.2, "Hartree–Fock": 8235.3, "ZBL": 8847.9, "Kr–C": 8206.3, "Molière": 8722.0}, {"distance_Å": 0.35, "r²SCAN": 5537.9, "LDA": 5522.1, "PBE0": 5534.8, "ωB97M-V": 5538.3, "Hartree–Fock": 5544.9, "ZBL": 5937.4, "Kr–C": 5485.8, "Molière": 6100.9}, {"distance_Å": 0.4, "r²SCAN": 3837.5, "LDA": 3824.0, "PBE0": 3835.1, "ωB97M-V": 3838.0, "Hartree–Fock": 3844.0, "ZBL": 4123.1, "Kr–C": 3786.9, "Molière": 4400.5}, {"distance_Å": 0.45, "r²SCAN": 2717.1, "LDA": 2705.9, "PBE0": 2715.6, "ωB97M-V": 2717.8, "Hartree–Fock": 2723.0, "MP2": 2719.5, "CCSD(T)": 2720.2, "ZBL": 2942.9, "Kr–C": 2682.7, "Molière": 3244.2}, {"distance_Å": 0.5, "r²SCAN": 1970.8, "LDA": 1961.2, "PBE0": 1969.7, "ωB97M-V": 1971.6, "Hartree–Fock": 1976.1, "MP2": 1972.1, "CCSD(T)": 1973.1, "ZBL": 2148.0, "Kr–C": 1941.7, "Molière": 2430.4}, {"distance_Å": 0.6, "r²SCAN": 1108.6, "LDA": 1101.0, "PBE0": 1108.1, "ωB97M-V": 1109.5, "Hartree–Fock": 1114.1, "MP2": 1109.9, "CCSD(T)": 1111.1, "ZBL": 1205.7, "Kr–C": 1071.1, "Molière": 1411.2}, {"distance_Å": 0.7, "r²SCAN": 655.7, "LDA": 649.6, "PBE0": 655.4, "ωB97M-V": 656.6, "Hartree–Fock": 661.1, "MP2": 657.4, "CCSD(T)": 658.2, "ZBL": 713.2, "Kr–C": 623.0, "Molière": 845.5}, {"distance_Å": 0.8, "r²SCAN": 392.2, "LDA": 387.4, "PBE0": 392.1, "ωB97M-V": 393.0, "Hartree–Fock": 396.6, "MP2": 393.1, "CCSD(T)": 394.0, "ZBL": 438.7, "Kr–C": 376.6, "Molière": 517.7}, {"distance_Å": 0.9, "r²SCAN": 239.7, "LDA": 236.0, "PBE0": 239.8, "ωB97M-V": 240.5, "Hartree–Fock": 243.6, "MP2": 239.9, "CCSD(T)": 240.9, "ZBL": 278.1, "Kr–C": 234.3, "Molière": 322.2}, {"distance_Å": 1.0, "r²SCAN": 150.8, "LDA": 147.8, "PBE0": 151.0, "ωB97M-V": 151.6, "Hartree–Fock": 154.4, "MP2": 150.6, "CCSD(T)": 151.7, "ZBL": 180.9, "Kr–C": 148.9, "Molière": 203.0}, {"distance_Å": 1.1, "r²SCAN": 97.19, "LDA": 94.66, "PBE0": 97.4, "ωB97M-V": 98.03, "Hartree–Fock": 100.7, "MP2": 96.92, "CCSD(T)": 97.95, "ZBL": 120.2, "Kr–C": 96.14, "Molière": 129.2}, {"distance_Å": 1.2, "r²SCAN": 63.53, "LDA": 61.39, "PBE0": 63.79, "ωB97M-V": 64.39, "Hartree–Fock": 66.86, "MP2": 63.35, "CCSD(T)": 64.29, "ZBL": 81.44, "Kr–C": 62.85, "Molière": 82.94}, {"distance_Å": 1.3, "r²SCAN": 41.73, "LDA": 39.9, "PBE0": 42.01, "ωB97M-V": 42.58, "Hartree–Fock": 44.81, "MP2": 41.66, "CCSD(T)": 42.47, "ZBL": 56.16, "Kr–C": 41.49, "Molière": 53.6}, {"distance_Å": 1.4, "r²SCAN": 27.36, "LDA": 25.81, "PBE0": 27.65, "ωB97M-V": 28.18, "Hartree–Fock": 30.14, "MP2": 27.39, "CCSD(T)": 28.07, "ZBL": 39.36, "Kr–C": 27.6, "Molière": 34.85}, {"distance_Å": 1.5, "r²SCAN": 17.86, "LDA": 16.55, "PBE0": 18.16, "ωB97M-V": 18.62, "Hartree–Fock": 20.3, "MP2": 17.95, "CCSD(T)": 18.51, "ZBL": 27.99, "Kr–C": 18.47, "Molière": 22.78}, {"distance_Å": 1.6, "r²SCAN": 11.6, "LDA": 10.49, "PBE0": 11.9, "ωB97M-V": 12.28, "Hartree–Fock": 13.72, "MP2": 11.74, "CCSD(T)": 12.18, "ZBL": 20.17, "Kr–C": 12.43, "Molière": 14.95}, {"distance_Å": 1.8, "r²SCAN": 4.843, "LDA": 4.037, "PBE0": 5.132, "ωB97M-V": 5.367, "Hartree–Fock": 6.432, "MP2": 5.026, "CCSD(T)": 5.28, "ZBL": 10.86, "Kr–C": 5.698, "Molière": 6.516}, {"distance_Å": 2.0, "r²SCAN": 2.019, "LDA": 1.421, "PBE0": 2.28, "ωB97M-V": 2.41, "Hartree–Fock": 3.212, "MP2": 2.212, "CCSD(T)": 2.343, "ZBL": 6.077, "Kr–C": 2.647, "Molière": 2.875}, {"distance_Å": 2.2, "r²SCAN": 0.853, "LDA": 0.401, "PBE0": 1.074, "ωB97M-V": 1.131, "Hartree–Fock": 1.744, "MP2": 1.034, "CCSD(T)": 1.096, "ZBL": 3.508, "Kr–C": 1.243, "Molière": 1.281}, {"distance_Å": 2.4, "r²SCAN": 0.364, "LDA": 0.022, "PBE0": 0.537, "ωB97M-V": 0.547, "Hartree–Fock": 1.014, "MP2": 0.508, "CCSD(T)": 0.543, "ZBL": 2.074, "Kr–C": 0.589, "Molière": 0.576}, {"distance_Å": 2.6, "r²SCAN": 0.147, "LDA": -0.108, "PBE0": 0.277, "ωB97M-V": 0.259, "Hartree–Fock": 0.611, "MP2": 0.245, "CCSD(T)": 0.273, "ZBL": 1.249, "Kr–C": 0.281, "Molière": 0.261}, {"distance_Å": 2.8, "r²SCAN": 0.045, "LDA": -0.141, "PBE0": 0.14, "ωB97M-V": 0.111, "Hartree–Fock": 0.374, "MP2": 0.104, "CCSD(T)": 0.129, "ZBL": 0.762, "Kr–C": 0.135, "Molière": 0.119}, {"distance_Å": 3.0, "r²SCAN": -0.004, "LDA": -0.136, "PBE0": 0.067, "ωB97M-V": 0.035, "Hartree–Fock": 0.229, "MP2": 0.028, "CCSD(T)": 0.051, "ZBL": 0.47, "Kr–C": 0.065, "Molière": 0.054}], "closest_approach": {"about": "The turning point of a head-on collision with that energy in the centre-of-mass frame, by interpolating each method's energies.", "values": [{"energy_eV": 1, "distance_Å": {"r²SCAN": 2.163, "LDA": 2.061, "PBE0": 2.22, "ωB97M-V": 2.233, "Hartree–Fock": 2.405, "MP2": 2.209, "CCSD(T)": 2.225, "ZBL": 2.689, "Kr–C": 2.258, "Molière": 2.262}, "formulas'_errors_in_%_of_r²SCAN's_distance": {"ZBL": 24.4, "Kr–C": 4.4, "Molière": 4.6}, "of_the_methods_but_Hartree–Fock": {"spread_in_%_of_r²SCAN's_distance": 8.0, "against_ZBL": "all stop the atoms closer together"}}, {"energy_eV": 3, "distance_Å": {"r²SCAN": 1.909, "LDA": 1.859, "PBE0": 1.931, "ωB97M-V": 1.944, "Hartree–Fock": 2.021, "MP2": 1.924, "CCSD(T)": 1.938, "ZBL": 2.259, "Kr–C": 1.967, "Molière": 1.99}, "formulas'_errors_in_%_of_r²SCAN's_distance": {"ZBL": 18.3, "Kr–C": 3.0, "Molière": 4.2}, "of_the_methods_but_Hartree–Fock": {"spread_in_%_of_r²SCAN's_distance": 4.5, "against_ZBL": "all stop the atoms closer together"}}, {"energy_eV": 10, "distance_Å": {"r²SCAN": 1.634, "LDA": 1.61, "PBE0": 1.641, "ωB97M-V": 1.649, "Hartree–Fock": 1.682, "MP2": 1.637, "CCSD(T)": 1.647, "ZBL": 1.828, "Kr–C": 1.655, "Molière": 1.696}, "formulas'_errors_in_%_of_r²SCAN's_distance": {"ZBL": 11.9, "Kr–C": 1.3, "Molière": 3.8}, "of_the_methods_but_Hartree–Fock": {"spread_in_%_of_r²SCAN's_distance": 2.4, "against_ZBL": "all stop the atoms closer together"}}, {"energy_eV": 30, "distance_Å": {"r²SCAN": 1.378, "LDA": 1.366, "PBE0": 1.381, "ωB97M-V": 1.385, "Hartree–Fock": 1.401, "MP2": 1.378, "CCSD(T)": 1.384, "ZBL": 1.479, "Kr–C": 1.379, "Molière": 1.435}, "formulas'_errors_in_%_of_r²SCAN's_distance": {"ZBL": 7.3, "Kr–C": 0.1, "Molière": 4.1}, "of_the_methods_but_Hartree–Fock": {"spread_in_%_of_r²SCAN's_distance": 1.4, "against_ZBL": "all stop the atoms closer together"}}, {"energy_eV": 100, "distance_Å": {"r²SCAN": 1.093, "LDA": 1.087, "PBE0": 1.094, "ωB97M-V": 1.095, "Hartree–Fock": 1.102, "MP2": 1.093, "CCSD(T)": 1.095, "ZBL": 1.147, "Kr–C": 1.091, "Molière": 1.158}, "formulas'_errors_in_%_of_r²SCAN's_distance": {"ZBL": 4.9, "Kr–C": -0.2, "Molière": 5.9}, "of_the_methods_but_Hartree–Fock": {"spread_in_%_of_r²SCAN's_distance": 0.7, "against_ZBL": "all stop the atoms closer together"}}, {"energy_eV": 300, "distance_Å": {"r²SCAN": 0.854, "LDA": 0.851, "PBE0": 0.854, "ωB97M-V": 0.854, "Hartree–Fock": 0.857, "MP2": 0.854, "CCSD(T)": 0.855, "ZBL": 0.883, "Kr–C": 0.847, "Molière": 0.915}, "formulas'_errors_in_%_of_r²SCAN's_distance": {"ZBL": 3.4, "Kr–C": -0.8, "Molière": 7.2}, "of_the_methods_but_Hartree–Fock": {"spread_in_%_of_r²SCAN's_distance": 0.4, "against_ZBL": "all stop the atoms closer together"}}, {"energy_eV": 1000, "distance_Å": {"r²SCAN": 0.619, "LDA": 0.618, "PBE0": 0.619, "ωB97M-V": 0.619, "Hartree–Fock": 0.62, "MP2": 0.619, "CCSD(T)": 0.62, "ZBL": 0.635, "Kr–C": 0.612, "Molière": 0.667}, "formulas'_errors_in_%_of_r²SCAN's_distance": {"ZBL": 2.5, "Kr–C": -1.1, "Molière": 7.7}, "of_the_methods_but_Hartree–Fock": {"spread_in_%_of_r²SCAN's_distance": 0.3, "against_ZBL": "all stop the atoms closer together"}}, {"energy_eV": 3000, "distance_Å": {"r²SCAN": 0.4353, "LDA": 0.4347, "PBE0": 0.4352, "ωB97M-V": 0.4353, "Hartree–Fock": 0.4356, "ZBL": 0.4471, "Kr–C": 0.4334, "Molière": 0.4633}, "formulas'_errors_in_%_of_r²SCAN's_distance": {"ZBL": 2.7, "Kr–C": -0.4, "Molière": 6.4}, "of_the_methods_but_Hartree–Fock": {"spread_in_%_of_r²SCAN's_distance": 0.1, "against_ZBL": "all stop the atoms closer together"}}]}, "momentum_transfer_cross_section": {"about": "The classical scattering integral of 1 − cos θ over the impact area, at that energy in the centre-of-mass frame, by our own quadrature. A calculated curve counts only where it's positive, so the pair's attraction is left out. The nuclear stopping is the energy that the moving atom loses to one at rest, integrated over the impact area, and so is that area times half its loss in a head-on collision. It's for the elements' mean masses, and leaves out electronic stopping.", "values": [{"energy_eV": 100, "area_Å²": {"r²SCAN": 4.35, "LDA": 4.3, "PBE0": 4.35, "ωB97M-V": 4.37, "Hartree–Fock": 4.42, "MP2": 4.34, "CCSD(T)": 4.36, "ZBL": 4.81, "Kr–C": 4.32, "Molière": 4.8}, "formulas'_errors_in_%_of_r²SCAN's_area": {"ZBL": 10.7, "Kr–C": -0.6, "Molière": 10.3}, "nuclear_stopping": {"Ar on Au": {"energy_in_the_laboratory_eV": 120, "eV_Å²": {"r²SCAN": 147.0, "ZBL": 162.0}}, "Au on Ar": {"energy_in_the_laboratory_eV": 593, "eV_Å²": {"r²SCAN": 723.0, "ZBL": 800.0}}}}, {"energy_eV": 300, "area_Å²": {"r²SCAN": 2.71, "LDA": 2.69, "PBE0": 2.71, "ωB97M-V": 2.72, "Hartree–Fock": 2.73, "MP2": 2.71, "CCSD(T)": 2.72, "ZBL": 2.92, "Kr–C": 2.69, "Molière": 3.09}, "formulas'_errors_in_%_of_r²SCAN's_area": {"ZBL": 7.8, "Kr–C": -1.0, "Molière": 14.0}, "nuclear_stopping": {"Ar on Au": {"energy_in_the_laboratory_eV": 361, "eV_Å²": {"r²SCAN": 274.0, "ZBL": 296.0}}, "Au on Ar": {"energy_in_the_laboratory_eV": 1779, "eV_Å²": {"r²SCAN": 1350.0, "ZBL": 1460.0}}}}, {"energy_eV": 1000, "area_Å²": {"r²SCAN": 1.49, "LDA": 1.49, "PBE0": 1.49, "ωB97M-V": 1.5, "Hartree–Fock": 1.5, "MP2": 1.5, "CCSD(T)": 1.5, "ZBL": 1.57, "Kr–C": 1.46, "Molière": 1.73}, "formulas'_errors_in_%_of_r²SCAN's_area": {"ZBL": 5.0, "Kr–C": -2.5, "Molière": 15.5}, "nuclear_stopping": {"Ar on Au": {"energy_in_the_laboratory_eV": 1203, "eV_Å²": {"r²SCAN": 504.0, "ZBL": 529.0}}, "Au on Ar": {"energy_in_the_laboratory_eV": 5931, "eV_Å²": {"r²SCAN": 2490.0, "ZBL": 2610.0}}}}, {"energy_eV": 3000, "area_Å²": {"r²SCAN": 0.772, "LDA": 0.769, "PBE0": 0.771, "ωB97M-V": 0.772, "Hartree–Fock": 0.773, "ZBL": 0.813, "Kr–C": 0.761, "Molière": 0.892}, "formulas'_errors_in_%_of_r²SCAN's_area": {"ZBL": 5.3, "Kr–C": -1.4, "Molière": 15.5}, "nuclear_stopping": {"Ar on Au": {"energy_in_the_laboratory_eV": 3608, "eV_Å²": {"r²SCAN": 781.0, "ZBL": 822.0}}, "Au on Ar": {"energy_in_the_laboratory_eV": 17792, "eV_Å²": {"r²SCAN": 3850.0, "ZBL": 4050.0}}}}]}, "electronic_states": {"about": "In r²SCAN. The screening is the energy as a share of the bare nuclei's repulsion. The spin is the excess of electrons with one spin over those with the other, or 2S. Where S² is well over S(S + 1), the determinant mixes several spin states, and its spin needn't be the true ground state's. Other methods' spins are given where their lowest configuration's differs. A dipole is positive if the second atom's end is. The next configuration's energy is over the lowest's, and is given only where one that was run lies within 1 eV. It has to differ in its numbers of σ, π, δ or φ electrons, or of doubly filled orbitals.", "values": [{"distance_Å": 0.3, "screening": 0.121, "electrons": "36 σ, 40 π, 17 δ, 4 φ", "spin": 1, "S²": 0.75, "highest_filled_level_eV": -4.2, "dipole_D": 3.88, "next_configuration_eV": 0.47, "starts_tried": 13}, {"distance_Å": 0.35, "screening": 0.0947, "electrons": "36 σ, 40 π, 17 δ, 4 φ", "spin": 1, "S²": 0.75, "highest_filled_level_eV": -3.88, "dipole_D": 3.87, "next_configuration_eV": 0.13, "starts_tried": 20}, {"distance_Å": 0.4, "screening": 0.075, "electrons": "36 σ, 40 π, 17 δ, 4 φ", "spin": 1, "S²": 0.75, "highest_filled_level_eV": -3.54, "dipole_D": 3.76, "next_configuration_eV": 0.16, "starts_tried": 15}, {"distance_Å": 0.45, "screening": 0.0597, "electrons": "36 σ, 40 π, 17 δ, 4 φ", "spin": 1, "S²": 0.76, "highest_filled_level_eV": -2.77, "dipole_D": 2.79, "next_configuration_eV": 0.97, "starts_tried": 14}, {"distance_Å": 0.5, "screening": 0.0481, "electrons": "36 σ, 41 π, 16 δ, 4 φ", "spin": 1, "S²": 0.76, "highest_filled_level_eV": -2.19, "dipole_D": 0.01, "next_configuration_eV": 0.75, "starts_tried": 15}, {"distance_Å": 0.6, "screening": 0.0325, "electrons": "36 σ, 41 π, 16 δ, 4 φ", "spin": 1, "S²": 0.75, "highest_filled_level_eV": -1.96, "dipole_D": -1.06, "next_configuration_eV": 0.05, "starts_tried": 8}, {"distance_Å": 0.7, "screening": 0.0224, "electrons": "37 σ, 40 π, 16 δ, 4 φ", "spin": 1, "S²": 0.75, "highest_filled_level_eV": -2.98, "dipole_D": -1.36, "starts_tried": 7}, {"distance_Å": 0.8, "screening": 0.0153, "electrons": "37 σ, 40 π, 16 δ, 4 φ", "spin": 1, "S²": 0.75, "highest_filled_level_eV": -3.41, "dipole_D": -0.42, "starts_tried": 6}, {"distance_Å": 0.9, "screening": 0.0105, "electrons": "37 σ, 40 π, 16 δ, 4 φ", "spin": 1, "S²": 0.75, "highest_filled_level_eV": -3.51, "dipole_D": -0.12, "starts_tried": 6}, {"distance_Å": 1.0, "screening": 0.00737, "electrons": "37 σ, 40 π, 16 δ, 4 φ", "spin": 1, "S²": 0.75, "highest_filled_level_eV": -3.59, "dipole_D": -0.26, "starts_tried": 6}, {"distance_Å": 1.1, "screening": 0.00522, "electrons": "37 σ, 40 π, 16 δ, 4 φ", "spin": 1, "S²": 0.75, "highest_filled_level_eV": -3.65, "dipole_D": -0.6, "starts_tried": 6}, {"distance_Å": 1.2, "screening": 0.00372, "electrons": "37 σ, 40 π, 16 δ, 4 φ", "spin": 1, "S²": 0.76, "highest_filled_level_eV": -3.7, "dipole_D": -1.02, "starts_tried": 6}, {"distance_Å": 1.3, "screening": 0.00265, "electrons": "37 σ, 40 π, 16 δ, 4 φ", "spin": 1, "S²": 0.76, "highest_filled_level_eV": -3.75, "dipole_D": -1.44, "starts_tried": 6}, {"distance_Å": 1.4, "screening": 0.00187, "electrons": "37 σ, 40 π, 16 δ, 4 φ", "spin": 1, "S²": 0.76, "highest_filled_level_eV": -3.84, "dipole_D": -1.83, "starts_tried": 6}, {"distance_Å": 1.5, "screening": 0.00131, "electrons": "37 σ, 40 π, 16 δ, 4 φ", "spin": 1, "S²": 0.76, "highest_filled_level_eV": -3.96, "dipole_D": -2.16, "starts_tried": 6}, {"distance_Å": 1.6, "screening": 0.000906, "electrons": "37 σ, 40 π, 16 δ, 4 φ", "spin": 1, "S²": 0.76, "highest_filled_level_eV": -4.11, "dipole_D": -2.41, "starts_tried": 6}, {"distance_Å": 1.8, "screening": 0.000426, "electrons": "37 σ, 40 π, 16 δ, 4 φ", "spin": 1, "S²": 0.76, "highest_filled_level_eV": -4.49, "dipole_D": -2.66, "starts_tried": 5}, {"distance_Å": 2.0, "screening": 0.000197, "electrons": "37 σ, 40 π, 16 δ, 4 φ", "spin": 1, "S²": 0.76, "highest_filled_level_eV": -4.89, "dipole_D": -2.62, "starts_tried": 5}, {"distance_Å": 2.2, "screening": 9.16e-05, "electrons": "37 σ, 40 π, 16 δ, 4 φ", "spin": 1, "S²": 0.75, "highest_filled_level_eV": -5.23, "dipole_D": -2.34, "starts_tried": 8}, {"distance_Å": 2.4, "screening": 4.27e-05, "electrons": "37 σ, 40 π, 16 δ, 4 φ", "spin": 1, "S²": 0.75, "highest_filled_level_eV": -5.51, "dipole_D": -1.93, "starts_tried": 8}, {"distance_Å": 2.6, "screening": 1.87e-05, "electrons": "37 σ, 40 π, 16 δ, 4 φ", "spin": 1, "S²": 0.75, "highest_filled_level_eV": -5.73, "dipole_D": -1.47, "starts_tried": 8}, {"distance_Å": 2.8, "screening": 6.14e-06, "electrons": "37 σ, 40 π, 16 δ, 4 φ", "spin": 1, "S²": 0.75, "highest_filled_level_eV": -5.91, "dipole_D": -1.05, "starts_tried": 8}, {"distance_Å": 3.0, "screening": -5.7e-07, "electrons": "37 σ, 40 π, 16 δ, 4 φ", "spin": 1, "S²": 0.75, "highest_filled_level_eV": -6.05, "dipole_D": -0.72, "starts_tried": 8}]}, "convergence_with_the_basis": [{"distance_Å": 0.45, "r²SCAN_eV": {"double_zeta": 2743.3, "triple_zeta": 2717.1, "quadruple_zeta": 2713.8}, "triple_over_quadruple_in_%": 0.1}, {"distance_Å": 0.9, "r²SCAN_eV": {"double_zeta": 245.5, "triple_zeta": 239.7, "quadruple_zeta": 238.8}, "triple_over_quadruple_in_%": 0.4}, {"distance_Å": 1.4, "r²SCAN_eV": {"double_zeta": 28.61, "triple_zeta": 27.36, "quadruple_zeta": 27.24}, "triple_over_quadruple_in_%": 0.4}, {"distance_Å": 2.0, "r²SCAN_eV": {"double_zeta": 2.208, "triple_zeta": 2.019, "quadruple_zeta": 2.002}, "triple_over_quadruple_in_%": 0.8}], "against_VASP": {"about": "How close VASP's PAW files can come. These are other runs than those above: r²SCAN without spin and with Fermi smearing of 0.3 eV, for the pair and its atoms, so that both codes treat spin and occupations alike. The values are free energies. VASP had its PBE-made files, a cubic box of 11 Å and the stated cutoff. Its error is against PySCF with all electrons, and includes those of its frozen cores, its overlapping spheres, its cutoff and its box, and that of PySCF's basis. The box's reached 3.5% in tests with Cs, at 3 eV. VASP's error is given as a percentage only where the all-electron repulsion is over 3 eV. A null is a run that didn't converge or finish, as VASP's may not where its spheres overlap far.", "values": [{"distance_Å": 1.0, "all_electrons_eV": 150.9, "VASP_eV": {"Ar and Au at 400 eV": 134.9, "Ar_GW and Au_sv_GW at 900 eV": 155.0}, "error_in_%": {"Ar and Au at 400 eV": -10.6, "Ar_GW and Au_sv_GW at 900 eV": 2.7}}, {"distance_Å": 1.1, "all_electrons_eV": 97.26, "VASP_eV": {"Ar and Au at 400 eV": 95.07, "Ar_GW and Au_sv_GW at 900 eV": 101.7}, "error_in_%": {"Ar and Au at 400 eV": -2.3, "Ar_GW and Au_sv_GW at 900 eV": 4.6}}, {"distance_Å": 1.2, "all_electrons_eV": 63.64, "VASP_eV": {"Ar and Au at 400 eV": 65.24, "Ar_GW and Au_sv_GW at 900 eV": 67.2}, "error_in_%": {"Ar and Au at 400 eV": 2.5, "Ar_GW and Au_sv_GW at 900 eV": 5.6}}, {"distance_Å": 1.3, "all_electrons_eV": 41.87, "VASP_eV": {"Ar and Au at 400 eV": 43.48, "Ar_GW and Au_sv_GW at 900 eV": 44.22}, "error_in_%": {"Ar and Au at 400 eV": 3.8, "Ar_GW and Au_sv_GW at 900 eV": 5.6}}, {"distance_Å": 1.4, "all_electrons_eV": 27.53, "VASP_eV": {"Ar and Au at 400 eV": 28.4, "Ar_GW and Au_sv_GW at 900 eV": 28.84}, "error_in_%": {"Ar and Au at 400 eV": 3.1, "Ar_GW and Au_sv_GW at 900 eV": 4.8}}, {"distance_Å": 1.5, "all_electrons_eV": 18.06, "VASP_eV": {"Ar and Au at 400 eV": 18.42, "Ar_GW and Au_sv_GW at 900 eV": 18.69}, "error_in_%": {"Ar and Au at 400 eV": 2.0, "Ar_GW and Au_sv_GW at 900 eV": 3.5}}, {"distance_Å": 1.6, "all_electrons_eV": 11.82, "VASP_eV": {"Ar and Au at 400 eV": 11.96, "Ar_GW and Au_sv_GW at 900 eV": 12.1}, "error_in_%": {"Ar and Au at 400 eV": 1.2, "Ar_GW and Au_sv_GW at 900 eV": 2.4}}, {"distance_Å": 1.8, "all_electrons_eV": 5.057, "VASP_eV": {"Ar and Au at 400 eV": 5.117, "Ar_GW and Au_sv_GW at 900 eV": 5.12}, "error_in_%": {"Ar and Au at 400 eV": 1.2, "Ar_GW and Au_sv_GW at 900 eV": 1.2}}, {"distance_Å": 2.0, "all_electrons_eV": 2.189, "VASP_eV": {"Ar and Au at 400 eV": 2.219, "Ar_GW and Au_sv_GW at 900 eV": 2.213}}, {"distance_Å": 2.2, "all_electrons_eV": 0.962, "VASP_eV": {"Ar and Au at 400 eV": 0.977, "Ar_GW and Au_sv_GW at 900 eV": 0.973}}]}, "run_times": ["a free atom's levels in PySCF, in r²SCAN and then Hartree–Fock, to choose its frozen core, 2 runs (1 atoms): 3 to 28 s each on 16 vCPUs (AMD EPYC).", "all-electron runs of a free atom in PySCF: a search of its configurations in r²SCAN, and then LDA, PBE0, ωB97M-V, Hartree–Fock, MP2 and CCSD(T), 2 runs (1 atoms): 6 to 216 s each on 16 vCPUs (AMD EPYC, Intel Xeon).", "all-electron runs of the pair at each distance in PySCF: a search of its configurations in r²SCAN, and then LDA, PBE0, ωB97M-V, Hartree–Fock, MP2 and CCSD(T) (2 atoms): 2,048 s on 32 vCPUs (AMD EPYC).", "a search of the pair's configurations, in all-electron Hartree–Fock in PySCF (2 atoms): 810 s on 16 vCPUs (AMD EPYC).", "all-electron runs of a free atom in PySCF, from each high-spin filling of its s and d orbitals: r²SCAN, LDA, PBE0, ωB97M-V, Hartree–Fock, MP2 and CCSD(T) (1 atoms): 109 s on 16 vCPUs (AMD EPYC).", "all-electron r²SCAN single points without spin in PySCF, of the pair and its atoms (2 atoms): 107 s on 16 vCPUs (AMD EPYC)."]}